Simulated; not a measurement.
{"step": "Rh(cyclo[CCHCHCHCH])(CH2CHCHCH2)* → Rh(CH2CHCHCH2)* + cyclo[CCHCHCHCH]*", "face": "Rh(211)", "about": "Part of a network of reactions for the thermal atomic layer deposition of Rh on itself. The slab was cut from the crystal at rev-vdW-DF2's lattice (a = 3.811 Å), and is 8.4 Å thick, with its lowest 50% of atoms held. It has (111) terraces three atoms wide, between (100) steps. In rev-vdW-DF2's tests of this slab with Cl, CO and an adatom, a finer k-mesh than the energies' moved an energy of adsorption by up to 0.02 eV (1.3%), a wider cell (where the site was the same) by 0.006 eV (0.4%), and more held layers by 0.03 eV (1.7%), where the percentages are of those energies' mean size. The clean slab has no moment in rev-vdW-DF2, but r²SCAN+rVV10 has a magnetic state that is 2 meV an atom lower, which isn't used.", "method": "Plane-wave PAW DFT in our DFT code. rev-vdW-DF2 made the structures and vibrations, from starts that learned potentials proposed, and r²SCAN+rVV10, optB88-vdW and RPBE are single points on those structures. optB88-vdW is close kin to rev-vdW-DF2, so their agreement shows little, and RPBE has no dispersion, so it binds large fragments too weakly. A star marks what is adsorbed. Each fragment is alone in its cell on a clean face, where a film that grows is crowded and rough. Energies are electronic, with no zero-point energy unless they say so. The slab is Rh120, with its lowest 60 atoms held, in a cell of 1.78 nm² by 25 Å, with a dipole correction. Its k-mesh is 2×2 shifted for structures and 2×2 shifted for energies, which are extrapolated from a Gaussian smearing of 0.2 eV. Each energy had a search for lower electronic states. rev-vdW-DF2's also tested for a magnet, and the other methods have spin only where it found one. Wavenumbers are with the slab held still, so by the reduced mass the stretch of a bond to one of its atoms is too low, by up to about half where that atom is much the lighter. Reactants and products are each at their lowest found, and apart, from runs that aren't among those timed here. Atoms count as bonded within 1.22 times the sum of their covalent radii plus 0.1 Å, and hollows of different stacking aren't told apart.", "search": "The learned potential PET-MAD began 32 scans, and refined the lowest, which it also tried at 24 other places. Another learned potential climbed from 32 copies of the lowest tops. DFT tried 5 of the lowest paths, and a lower one may exist. Moves between sites and conformers are taken to be faster than the step. One calculator jumped between all these structures, which is the likely cause of any warning on its trajectory's energy.", "known_errors": ["Against 15 barriers of small molecules on Ru, Rh, Ir and NiAl, derived from measurements (three are those of functionals that match molecular beams, one of them RPBE), the mean absolute error was 0.41 eV (46% of the mean size) in rev-vdW-DF2, 0.50 (55%) in r²SCAN+rVV10, 0.35 (39%) in optB88-vdW and 0.16 (18%) in RPBE. On average rev-vdW-DF2 put the 7 from the gas 0.56 eV (77%) too low, the 5 splittings on the surface 0.29 eV (31%) too low and the 3 recombinations 0.28 eV (22%) too high. In rev-vdW-DF2, 29 differences between them of over 0.2 eV (0.87 on average) were 58% off, and 86% had the right sign. So rev-vdW-DF2 missed our pass mark (0.2 eV and 25%, with differences under 50% off and 85% right in sign). RPBE met it. Trends between faces are barely tested. No measured case had a halogen, a precursor or a large ligand, or was on Mo or a silicide.", "In all 26 whole reactions that were checked against tabulated enthalpies (of metal halides, carbonyls and RuO₄), all four methods put the way from the gaseous precursor to the film too far uphill, by a mean 1.6 to 1.9 eV a molecule (47% to 57% of the mean size). Their spread doesn't show this error, and how it's shared among the steps is unknown.", "A random 162 steps were searched again on PET-MAD alone, about three times as hard and from another seed. In rev-vdW-DF2 its top was over 0.1 eV lower (about 14% of a typical barrier) in 24, and that much higher in 11. Only 10 of the lower ones were converged saddles that lead to the products, and those were at most 0.5 eV lower.", "As a test of the program alone, VASP made r²SCAN+rVV10 single points on the same structures for 1099 steps of smaller fragments without spin. Its barriers differed from our DFT code's by a mean 0.004 eV (0.6% of their mean size), and by at most 0.03."], "outcome": "On the lowest proposed path DFT found no saddle, and its products relaxed straight back to the reactants. The path may rise further, so the barrier is a lower bound for it. The top is no stationary point: DFT relaxed it with its reacting coordinates held where PET-MAD's path was highest, and with springs on any other bond within the adsorbate that was about to part.", "top_above_the_reactants_eV": {"rev-vdW-DF2": 0.52, "r²SCAN+rVV10": 0.52, "optB88-vdW": 0.52, "RPBE": 0.48, "range": "0.04 eV, 8% of their mean size (0.00 eV without RPBE)"}, "reaction_energy_eV": {"rev-vdW-DF2": -0.09, "r²SCAN+rVV10": -0.2, "optB88-vdW": -0.08, "RPBE": 0.02, "range": "0.22 eV, of values near zero (0.12 eV without RPBE)", "signs": "too near zero to tell"}, "rates": {"about": "By transition-state theory, at kT/h over the highest in free energy of the top and the two sides, with no tunnelling, diffusion or count of equivalent paths. Where two fragments meet, a constant is per site, and is to be multiplied by both coverages. The adsorbate's atoms vibrate harmonically on a rigid slab, with imaginary modes and those under 50 cm⁻¹ raised to that, which understates the entropy of what is loosely bound.", "°C": [200, 300, 400], "forward": {"rev-vdW-DF2_zero_point_change_to_the_top_eV": -0.02, "rev-vdW-DF2_prefactor_over_the_top_at_300_°C_per_s": "3.9e+12", "log10_rate_constant_per_s": {"rev-vdW-DF2": [7.2, 8.2, 8.9], "r²SCAN+rVV10": [7.2, 8.2, 8.9], "optB88-vdW": [7.2, 8.2, 8.9], "RPBE": [7.7, 8.6, 9.2], "range": [0.5, 0.4, 0.3], "range_without_RPBE": [0.0, 0.0, 0.0]}}, "backward": {"rev-vdW-DF2_zero_point_change_to_the_top_eV": 0.0, "rev-vdW-DF2_prefactor_over_the_top_at_300_°C_per_s": "2.1e+12", "log10_rate_constant_per_s": {"rev-vdW-DF2": [5.7, 6.9, 7.7], "r²SCAN+rVV10": [4.6, 5.9, 6.9], "optB88-vdW": [5.9, 7.0, 7.8], "RPBE": [7.4, 8.3, 8.9], "range": [2.8, 2.4, 2.0], "range_without_RPBE": [1.3, 1.1, 0.9]}}}, "in_rev-vdW-DF2": {"apart": {"Rh(cyclo[CCHCHCHCH])(CH2CHCHCH2)*": "Rh to 5 Rh; C to 2 Rh (×2); C to 1 Rh (×5)", "Rh(CH2CHCHCH2)*": "Rh to 5 Rh; C to 1 Rh (×2)", "cyclo[CCHCHCHCH]*": "C to 3 Rh; C to 1 Rh (×4)"}, "along_the_path": {"before": {"eV_against_the_top_on_the_structures_mesh": -0.42, "parting_Rh1–C12_Å": 2.1, "bonded": "Rh to 5 Rh; C to 2 Rh; C to 1 Rh (×6)"}, "top": {"eV_against_the_top_on_the_structures_mesh": 0.0, "parting_Rh1–C12_Å": 2.86, "bonded": "Rh to 5 Rh; C to 2 Rh (×2); C to 1 Rh (×5)"}}, "at_the_top": {"bonds_to_the_slab_Å": {"Rh1–Rh(s)": [2.6, 2.6, 2.61, 2.62, 2.69], "C2–Rh(s)": [2.25, 2.34], "C5–Rh(s)": [2.12], "C12–Rh(s)": [2.06, 2.36], "C13–Rh(s)": [2.1], "C15–Rh(s)": [2.39], "C17–Rh(s)": [2.2], "C19–Rh(s)": [2.09]}, "own_bonds_Å": {"C2–C5": 1.44, "Rh1–C7": 2.21, "C5–C7": 1.46, "Rh1–C9": 2.12, "C7–C9": 1.42, "C12–C13": 1.47, "C13–C15": 1.44, "C15–C17": 1.45, "C12–C19": 1.48, "C17–C19": 1.49}, "bader_charge_e": -0.38, "bader_charges_e": {"Rh1": 0.15, "C2": -0.18, "C5": -0.07, "C7": -0.07, "C9": -0.11, "C12": -0.21, "C13": -0.1, "C15": -0.09, "C17": -0.1, "C19": -0.1}, "work_function_eV": {"clean": 5.14, "with_it": 4.44}, "d_band_centre_of_the_bonded_atoms_when_clean_eV": -1.72, "largest_move_of_a_slab_atom_Å": 0.22, "wavenumbers_cm-1": "53 77 85 98 102 128 154 173 194 235 239 350 357 369 388 406 486 551 570 596 651 683 717 747 751 760 789 824 843 844 879 891 907 921 927 997 1014 1020 1049 1090 1153 1190 1220 1227 1295 1325 1331 1379 1404 1461 2847 3015 3028 3032 3040 3044 3046 3056 3094 3120", "structure_Å": "Rh1 0.00 0.00 0.83; C2 -1.12 -3.16 1.89; H3 -0.04 -3.21 2.05; H4 -1.67 -4.07 2.21; C5 -1.78 -1.92 2.23; H6 -2.83 -1.97 2.52; C7 -1.06 -0.72 2.64; H8 -1.70 0.09 3.01; C9 0.34 -0.60 2.84; H10 0.72 0.24 3.44; H11 0.99 -1.48 2.81; C12 2.34 1.59 1.22; C13 3.62 1.67 1.95; H14 4.16 0.82 2.37; C15 3.88 3.05 2.22; H16 4.74 3.42 2.78; C17 2.72 3.86 1.89; H18 2.44 4.74 2.48; C19 1.70 2.92 1.35; H20 0.63 3.04 1.57; Rh(s) -0.11 1.38 -1.37; Rh(s) 0.47 -1.29 -1.37; Rh(s) 2.29 0.47 -0.51; Rh(s) -2.31 0.93 0.03; Rh(s) -1.76 -1.78 0.11; Rh(s) -1.25 -4.43 0.04; Rh(s) 4.29 2.20 0.02; Rh(s) 3.57 4.85 0.11; Rh(s) 1.77 3.14 -0.73"}}, "notes": ["Whatever has over nine atoms other than H is in a wider cell than the rest. Each energy is taken against its own cell's clean slab.", "Another path has a saddle in rev-vdW-DF2, at +0.95 eV from this top."], "doubts": ["Some of these results are doubtful; see the notes after them."], "notes_on_the_results": {"doubts": ["Rh(cyclo[CCHCHCHCH])(CH2CHCHCH2)* has a ring that lies on the slab, and holds its Rh by only one carbon, so it's well on the way to splitting."]}, "run_times": ["a search for a fragment's poses with the learned potential PET-MAD (140 atoms): 1,694 s on 16 vCPUs (AMD EPYC).", "a search for a step's saddles with the learned potential PET-MAD (140 atoms): 1,766 s on 16 vCPUs (AMD EPYC).", "rev-vdW-DF2 search for a saddle and its ends in our DFT code, with the learned potential PET-MAD choosing the steps, 2 runs (140 atoms): 2,598 to 4,132 s each on 16 vCPUs (AMD EPYC, Intel Xeon).", "rev-vdW-DF2 relaxation of a slab in our DFT code (120 atoms): 124 s on 16 vCPUs (AMD EPYC).", "rev-vdW-DF2 single point on a slab in our DFT code, with a search for lower electronic states, 3 runs (120 to 140 atoms): 351 to 689 s each on 16 vCPUs (AMD EPYC, Intel Xeon).", "r²SCAN+rVV10 single point on a slab in our DFT code, with a search for lower electronic states, 2 runs (120 to 140 atoms): 295 to 354 s each on 16 vCPUs (AMD EPYC, Intel Xeon).", "optB88-vdW single point on a slab in our DFT code, with a search for lower electronic states, 2 runs (120 to 140 atoms): 85 to 151 s each on 16 vCPUs (AMD EPYC).", "RPBE single point on a slab in our DFT code, with a search for lower electronic states, 2 runs (120 to 140 atoms): 131 to 174 s each on 16 vCPUs (AMD EPYC, Intel Xeon).", "searches for saddles and their ends with a learned potential, and not DFT (140 atoms): 47 s on one shared H100.", "rev-vdW-DF2 force constants of an adsorbate by finite differences in our DFT code, 4 runs (140 atoms): 1,455 to 4,007 s each on 16 vCPUs (AMD EPYC, Intel Xeon)."]}